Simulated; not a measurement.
{"formula": "MgF2", "space_group": "P4_2/mnm", "property": "relaxed structure and ground state", "method": {"name": "PBE+D3", "program": "dft", "in_general": "The crystal is relaxed with density functional theory in a plane-wave PAW code, using PBE+D3, with spin. That is PBE, a GGA functional, with the D3(BJ) correction for dispersion forces. DFT starts from a learned potential's guess (PET-MAD or PET-OMat) where that lies near the starting structure, and from the starting structure too where the guess goes far. A few collinear magnetic orders are tried wherever a moment survives, and the relaxation keeps the starting symmetry unless such an order lowers it. All this is at 0 K, for perfectly ordered crystals, without zero-point energy, spin–orbit coupling or a Hubbard U."}, "values": {"volume_Å3_per_atom": 11.13, "density_g_per_cm3": 3.1, "formation_energy_eV_per_atom": -3.562, "band_gap_eV": 6.98, "least_direct_gap_eV": 6.98, "magnetic_order": "none"}, "structure": {"cell": {"a": 4.658, "c": 3.076}, "sites": [["Mg", "2a", 0, 0, 0], ["F", "4f", 0.3031, 0.3031, 0]], "relaxed_in": "PBE+D3", "starting_structure": "a measured one from the Crystallography Open Database", "before_relaxation": {"space_group": "P4_2/mnm", "cell": {"a": 4.625, "c": 3.052}, "sites": [["Mg", "2a", 0, 0, 0], ["F", "4f", 0.303, 0.303, 0]]}}, "measured": ["Measured at an unlisted temperature: a = 4.625 Å and c = 3.052 Å (Baur, Acta Crystallographica, 1956; COD 9007434). The relaxed volume is 2.2% larger. In the measured cell, the relaxed fractional coordinates put every atom within 0.01 Å of its measured place."], "notes_on_the_results": {"notes": ["Relaxed MgF₂: space group P4_2/mnm, 6 atoms in the primitive cell, 11.13 Å³ per atom, 3.10 g/cm³", "Neighbours: Mg has 6 F (2 at 2.00 and 4 at 2.01 Å) [MgF₆ octahedron, angles 80 to 100°]. F has 3 Mg (1 at 2.00 and 2 at 2.01 Å). The shortest Mg–Mg distance is 3.08 Å.", "Formation energy: −3.562 eV per atom, from hcp Mg (space group P6_3/mmc) and F₂ molecules.", "Magnetism: no moments survive from a start with parallel spins.", "Band gap (PBE+D3): 6.98 eV, direct, at Γ."]}, "run_times": {"this_calculation": ["PBE+D3 single point, 2 runs (6 atoms): 4 s (512 k-points) and 5 s (128 k-points, spin-polarised) on 4 vCPUs (Intel Xeon).", "PBE+D3 relaxation (6 atoms, 128 k-points, 5 steps): 4 s on 4 vCPUs (Intel Xeon).", "PBE+D3 single point with band energies, 2 runs (6 atoms, 128 k-points): 3 s (bands at 108 k-points) and 3 s (bands at 3 k-points) on 4 vCPUs (Intel Xeon).", "s-dftd3, D3 dispersion energies at several volumes (6 atoms): 1 s on 4 vCPUs (AMD EPYC).", "Together these used 80 vCPU-seconds."]}}